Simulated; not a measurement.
{"formula": "Mo2Al", "space_group": "P-3m1", "property": "plasma frequency and Fermi velocity", "method": {"name": "r²SCAN", "program": "The DFT code and BoltzTraP2 26.3.1", "known_error": "In our tests on 28 metals, its plasma frequencies missed the measured ones by 13% in the median and were mostly too high, most of all in the magnets Fe and FeSn, at 1.7 and 2.6 times the measured."}, "notes": ["BoltzTraP2 interpolated the bands from 449 irreducible k-points. The sums over the Fermi surface are at 300 K, without spin–orbit coupling. The plasma frequency is Drude's, unscreened. All electrons are taken to have one mean free path λ, which isn't calculated. Correlations that make electrons heavier are left out."], "structure": {"cell": {"a": 4.422, "c": 2.714}, "sites": [["Mo", "2d", "1/3", "2/3", 0.3773], ["Al", "1a", 0, 0, 0]], "relaxed_in": "r²SCAN", "starting_structure": "a calculated one from the Alexandria database"}, "values": {"plasma_frequency_eV": 5.95, "rms_fermi_velocity_1e5_m_per_s": 6.72, "resistivity_times_mean_free_path_1e-16_ohm_m2": 9.75, "lowest_plasma_frequency_eV": 5.26, "highest_plasma_frequency_eV": 6.26, "resistivity_times_mean_free_path_along_best_axis_1e-16_ohm_m2": 8.95, "resistivity_times_mean_free_path_along_worst_axis_1e-16_ohm_m2": 11.9}, "ground_state": {"method": "r²SCAN", "program": "dft", "energy_above_hull_meV_per_atom": 91, "magnetic_order": "none"}, "notes_on_the_results": {"notes": ["The plasma frequency is 6.26 eV in the ab plane and 5.26 along c, with a root mean square of 5.95. On their own k-mesh, these sums have 0.46 states per eV and atom at the Fermi level.", "The resistivity times λ is 8.95 × 10⁻¹⁶ Ω m² in the ab plane and 11.9 along c, with a harmonic mean of 9.75."]}, "run_times": {"this_property": ["r²SCAN single point with band energies, 3 runs (3 atoms, 1,050 k-points): from 15 s (bands at 192 k-points) to 18 s (bands at 449 k-points) on 4 vCPUs (Intel Xeon), summing to 48 s.", "BoltzTraP2, band interpolation and Boltzmann transport, 2 runs (3 atoms, 3 bands): 7 s (449 irreducible k-points) and 9 s (192 irreducible k-points) on 4 vCPUs (AMD EPYC).", "Together these used 4.3 vCPU-minutes."]}}